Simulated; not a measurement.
{"formula": "BaIr2P2", "space_group": "C2/c", "property": "Mössbauer parameters", "of": {"nucleus": "193Ir"}, "method": {"name": "r²SCAN", "program": "dft", "known_error": "These runs use's own PAW data, which differ from the ground state's."}, "notes": ["Spin–orbit coupling is left out, which can move the gradients at and beside Ir. In our tests it moved some heavy elements' by next to nothing, and Bi's in Bi₂Se₃ by over half.", "Where the asymmetry is near 1, the signs and Vzz's axis say little."], "values": {"sites": {"Ir": {"isomer_shift_mm_per_s": 0.11, "quadrupole_splitting_mm_per_s": 2.93, "Vzz_1e21_V_per_m2": 17.2, "asymmetry": 0.82, "Vzz_axis": "at 84° to its shortest bond (to P)"}}}, "structure": {"cell": {"a": 10.549, "b": 6.792, "c": 7.548, "beta": 132.32}, "sites": [["Ba", "4e", 0, 0.1119, 0.25], ["Ir", "8f", 0.1166, 0.3946, 0.7124], ["P", "8f", 0.1833, 0.3563, 0.0819]], "relaxed_in": "r²SCAN", "starting_structure": "a calculated one from the Alexandria database"}, "ground_state": {"method": "r²SCAN", "program": "dft", "energy_above_hull_meV_per_atom": 0, "magnetic_order": "none"}, "notes_on_the_results": {"notes": ["The parameters are for atoms at rest. Velocities are for the γ ray of 73 keV. The splitting has the sign of eQVzz, for the ground level's tabulated quadrupole moment Q of +751 mb (Stone, IAEA, INDC(NDS)-0833, 2021).", "By Löwdin's projections in the DFT code, Ir's d orbitals hold 8.07 electrons, and dxy + dx²−y² − (dxz + dyz)/2 − dz² is −0.26, with z along the axis of Vzz. These counts move charge from anions to cations, so they compare only between sites with like neighbours, and to about 0.03 electron. A positive imbalance makes Vzz more positive, but uneven p orbitals, which aren't counted, often outweigh it.", "The isomer shift is against Ir metal, from the density at the nucleus by a straight line that is fitted to the measured shifts of 7 sites. So few sites make the known error itself unsure, and five of them are complex ions, which we calculated in salts of our own choice."]}, "run_times": {"this_property": ["r²SCAN single point with electric field gradients (10 atoms, 2,028 k-points): 1.9 min on 16 vCPUs (Intel Xeon).", "r²SCAN single point with electric field gradients on a coarser k-mesh as a check (10 atoms, 10×10×10 k-mesh): 50 s on 4 vCPUs (Intel Xeon).", "r²SCAN single point (10 atoms, 448 k-points): 11 s on 16 vCPUs (AMD EPYC).", "Together these used 36 vCPU-minutes."]}}